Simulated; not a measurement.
{"series": "dissociative adsorption, as the cover of the other sites changes (reaction: SiHCl₃(g) → SiCl₃* + H*; crystal: Si; face: (001)-2×1; at the two atoms of one dimer (bare Si and bare Ge))", "what_changes": "the cover of the other sites", "about": "These values are gathered from the members' own records, and the series may have further members that aren't given here. A pair of members is compared in the methods that have both. The methods disagree on it if two put it in opposite orders, each by more than any stated margin, and it's otherwise too close to tell if one is within that margin. Signs are counted likewise. A percentage is null where the mean size is within the margin. Agreement between methods doesn't show that they're right.", "quantities": [{"quantity": "the barrier from the lowest earlier minimum on the surface to the saddle, in eV", "methods_and_checks": ["Plane-wave PAW DFT on slabs in the DFT code, with no zero-point terms. A learned potential proposed the structures, r²SCAN+rVV10 converged them, and any other method is a single point on those. This sort of step missed our check against measurements. Against 3 measured activation energies of hydrides' and HCl's sticking on Si(001) and Ge(001), with zero-point terms added and the lowest of our mechanisms for each, r²SCAN+rVV10 was off by 0.33 eV on average (98% of their mean size), and too low in each. On the same structures the error was 0.26 eV (77%) in HSE06-D3(BJ), 0.21 eV (62%) in rev-vdW-DF2, 0.19 eV (57%) in RPBE. An apparent activation energy of sticking is only a rough measure of the saddle's energy from the gas. RPBE has no dispersion term, so can put a state that dispersion binds, as it does a large adsorbed molecule, far too high. The methods' agreement is therefore also counted without it."], "members": [{"member": "H", "note": "Its reaction energy is for the product in which SiCl₃ goes to the Ge atom and H to the Si atom, and its other values are for a path on which SiCl₃ goes to the Si atom and H to the Ge atom.", "r²SCAN+rVV10": 0.62, "HSE06-D3(BJ)": 0.58, "rev-vdW-DF2": 0.68, "RPBE": 0.81, "ωB97M-V": 0.79}, {"member": "none", "r²SCAN+rVV10": 0.38, "HSE06-D3(BJ)": 0.44, "rev-vdW-DF2": 0.44, "RPBE": 0.49}], "agreement": {"margin": 0.03, "all methods but RPBE": {"on_each_member's_sign": {"agree": 2, "disagree": 0}, "on_each_pair's_order": {"agree": 1, "disagree": 0}}, "all methods": {"on_each_member's_sign": {"agree": 2, "disagree": 0}, "on_each_pair's_order": {"agree": 1, "disagree": 0}}, "HSE06-D3(BJ) against r²SCAN+rVV10": {"on_each_member's_sign": {"agree": 2, "disagree": 0}, "on_each_pair's_order": {"agree": 1, "disagree": 0}, "mean_difference": 0.01, "mean_absolute_difference_as_percent_of_the_mean_size": 10.0, "mean_absolute_difference_in_changes_between_members_as_percent_of_their_mean_size": 41.7}, "rev-vdW-DF2 against r²SCAN+rVV10": {"on_each_member's_sign": {"agree": 2, "disagree": 0}, "on_each_pair's_order": {"agree": 1, "disagree": 0}, "mean_difference": 0.06, "mean_absolute_difference_as_percent_of_the_mean_size": 12.0, "mean_absolute_difference_in_changes_between_members_as_percent_of_their_mean_size": 0.0}, "RPBE against r²SCAN+rVV10": {"on_each_member's_sign": {"agree": 2, "disagree": 0}, "on_each_pair's_order": {"agree": 1, "disagree": 0}, "mean_difference": 0.15, "mean_absolute_difference_as_percent_of_the_mean_size": 30.0, "mean_absolute_difference_in_changes_between_members_as_percent_of_their_mean_size": 33.3}}}, {"quantity": "the largest rise on the whole way from the reactants to the products, any desorption included, in eV", "methods_and_checks": ["Plane-wave PAW DFT on slabs in the DFT code, with no zero-point terms. A learned potential proposed the structures, r²SCAN+rVV10 converged them, and any other method is a single point on those. This sort of step missed our check against measurements. Against 3 measured activation energies of hydrides' and HCl's sticking on Si(001) and Ge(001), with zero-point terms added and the lowest of our mechanisms for each, r²SCAN+rVV10 was off by 0.33 eV on average (98% of their mean size), and too low in each. On the same structures the error was 0.26 eV (77%) in HSE06-D3(BJ), 0.21 eV (62%) in rev-vdW-DF2, 0.19 eV (57%) in RPBE. An apparent activation energy of sticking is only a rough measure of the saddle's energy from the gas. RPBE has no dispersion term, so can put a state that dispersion binds, as it does a large adsorbed molecule, far too high. The methods' agreement is therefore also counted without it."], "members": [{"member": "H", "note": "Its reaction energy is for the product in which SiCl₃ goes to the Ge atom and H to the Si atom, and its other values are for a path on which SiCl₃ goes to the Si atom and H to the Ge atom.", "r²SCAN+rVV10": 0.62, "HSE06-D3(BJ)": 0.58, "rev-vdW-DF2": 0.68, "RPBE": 0.96, "ωB97M-V": 0.79}, {"member": "none", "r²SCAN+rVV10": 0.38, "HSE06-D3(BJ)": 0.44, "rev-vdW-DF2": 0.44, "RPBE": 0.7}], "agreement": {"margin": 0.03, "all methods but RPBE": {"on_each_member's_sign": {"agree": 2, "disagree": 0}, "on_each_pair's_order": {"agree": 1, "disagree": 0}}, "all methods": {"on_each_member's_sign": {"agree": 2, "disagree": 0}, "on_each_pair's_order": {"agree": 1, "disagree": 0}}, "HSE06-D3(BJ) against r²SCAN+rVV10": {"on_each_member's_sign": {"agree": 2, "disagree": 0}, "on_each_pair's_order": {"agree": 1, "disagree": 0}, "mean_difference": 0.01, "mean_absolute_difference_as_percent_of_the_mean_size": 10.0, "mean_absolute_difference_in_changes_between_members_as_percent_of_their_mean_size": 41.7}, "rev-vdW-DF2 against r²SCAN+rVV10": {"on_each_member's_sign": {"agree": 2, "disagree": 0}, "on_each_pair's_order": {"agree": 1, "disagree": 0}, "mean_difference": 0.06, "mean_absolute_difference_as_percent_of_the_mean_size": 12.0, "mean_absolute_difference_in_changes_between_members_as_percent_of_their_mean_size": 0.0}, "RPBE against r²SCAN+rVV10": {"on_each_member's_sign": {"agree": 2, "disagree": 0}, "on_each_pair's_order": {"agree": 1, "disagree": 0}, "mean_difference": 0.33, "mean_absolute_difference_as_percent_of_the_mean_size": 66.0, "mean_absolute_difference_in_changes_between_members_as_percent_of_their_mean_size": 8.3}}}, {"quantity": "the saddle's energy from the gas, in eV", "methods_and_checks": ["Plane-wave PAW DFT on slabs in the DFT code, with no zero-point terms. A learned potential proposed the structures, r²SCAN+rVV10 converged them, and any other method is a single point on those. This sort of step missed our check against measurements. Against 3 measured activation energies of hydrides' and HCl's sticking on Si(001) and Ge(001), with zero-point terms added and the lowest of our mechanisms for each, r²SCAN+rVV10 was off by 0.33 eV on average (98% of their mean size), and too low in each. On the same structures the error was 0.26 eV (77%) in HSE06-D3(BJ), 0.21 eV (62%) in rev-vdW-DF2, 0.19 eV (57%) in RPBE. An apparent activation energy of sticking is only a rough measure of the saddle's energy from the gas. RPBE has no dispersion term, so can put a state that dispersion binds, as it does a large adsorbed molecule, far too high. The methods' agreement is therefore also counted without it."], "members": [{"member": "H", "note": "Its reaction energy is for the product in which SiCl₃ goes to the Ge atom and H to the Si atom, and its other values are for a path on which SiCl₃ goes to the Si atom and H to the Ge atom.", "r²SCAN+rVV10": 0.23, "HSE06-D3(BJ)": 0.05, "rev-vdW-DF2": 0.29, "RPBE": 0.96, "ωB97M-V": 0.26}, {"member": "none", "r²SCAN+rVV10": -0.03, "HSE06-D3(BJ)": -0.14, "rev-vdW-DF2": 0.04, "RPBE": 0.7}], "agreement": {"margin": 0.03, "all methods but RPBE": {"on_each_member's_sign": {"agree": 1, "disagree": 1}, "on_each_pair's_order": {"agree": 1, "disagree": 0}}, "all methods": {"on_each_member's_sign": {"agree": 1, "disagree": 1}, "on_each_pair's_order": {"agree": 1, "disagree": 0}}, "HSE06-D3(BJ) against r²SCAN+rVV10": {"on_each_member's_sign": {"agree": 1, "disagree": 0, "too_close_to_tell": 1}, "on_each_pair's_order": {"agree": 1, "disagree": 0}, "mean_difference": -0.145, "mean_absolute_difference_as_percent_of_the_mean_size": 111.5, "mean_absolute_difference_in_changes_between_members_as_percent_of_their_mean_size": 26.9}, "rev-vdW-DF2 against r²SCAN+rVV10": {"on_each_member's_sign": {"agree": 1, "disagree": 0, "too_close_to_tell": 1}, "on_each_pair's_order": {"agree": 1, "disagree": 0}, "mean_difference": 0.065, "mean_absolute_difference_as_percent_of_the_mean_size": 50.0, "mean_absolute_difference_in_changes_between_members_as_percent_of_their_mean_size": 3.8}, "RPBE against r²SCAN+rVV10": {"on_each_member's_sign": {"agree": 1, "disagree": 0, "too_close_to_tell": 1}, "on_each_pair's_order": {"agree": 1, "disagree": 0}, "mean_difference": 0.73, "mean_absolute_difference_as_percent_of_the_mean_size": 561.5, "mean_absolute_difference_in_changes_between_members_as_percent_of_their_mean_size": 0.0}}}, {"quantity": "the adsorption energy, in eV", "methods_and_checks": ["Plane-wave PAW DFT on slabs in the DFT code, with no zero-point terms. A learned potential proposed the structures, r²SCAN+rVV10 converged them, and any other method is a single point on those. This sort of step missed our check against measurements. Against 3 measured activation energies of hydrides' and HCl's sticking on Si(001) and Ge(001), with zero-point terms added and the lowest of our mechanisms for each, r²SCAN+rVV10 was off by 0.33 eV on average (98% of their mean size), and too low in each. On the same structures the error was 0.26 eV (77%) in HSE06-D3(BJ), 0.21 eV (62%) in rev-vdW-DF2, 0.19 eV (57%) in RPBE. An apparent activation energy of sticking is only a rough measure of the saddle's energy from the gas. RPBE has no dispersion term, so can put a state that dispersion binds, as it does a large adsorbed molecule, far too high. The methods' agreement is therefore also counted without it."], "members": [{"member": "H", "note": "Its reaction energy is for the product in which SiCl₃ goes to the Ge atom and H to the Si atom, and its other values are for a path on which SiCl₃ goes to the Si atom and H to the Ge atom.", "r²SCAN+rVV10": -0.39, "HSE06-D3(BJ)": -0.54, "rev-vdW-DF2": -0.39, "RPBE": 0.15, "ωB97M-V": -0.53}, {"member": "none", "r²SCAN+rVV10": -0.41, "HSE06-D3(BJ)": -0.58, "rev-vdW-DF2": -0.4, "RPBE": 0.21}], "agreement": {"margin": 0.03, "all methods but RPBE": {"on_each_member's_sign": {"agree": 2, "disagree": 0}, "on_each_pair's_order": {"agree": 0, "disagree": 0, "too_close_to_tell": 1}}, "all methods": {"on_each_member's_sign": {"agree": 0, "disagree": 2}, "on_each_pair's_order": {"agree": 0, "disagree": 1}}, "HSE06-D3(BJ) against r²SCAN+rVV10": {"on_each_member's_sign": {"agree": 2, "disagree": 0}, "on_each_pair's_order": {"agree": 0, "disagree": 0, "too_close_to_tell": 1}, "mean_difference": -0.16, "mean_absolute_difference_as_percent_of_the_mean_size": 40.0, "mean_absolute_difference_in_changes_between_members_as_percent_of_their_mean_size": null}, "rev-vdW-DF2 against r²SCAN+rVV10": {"on_each_member's_sign": {"agree": 2, "disagree": 0}, "on_each_pair's_order": {"agree": 0, "disagree": 0, "too_close_to_tell": 1}, "mean_difference": 0.005, "mean_absolute_difference_as_percent_of_the_mean_size": 1.2, "mean_absolute_difference_in_changes_between_members_as_percent_of_their_mean_size": null}, "RPBE against r²SCAN+rVV10": {"on_each_member's_sign": {"agree": 0, "disagree": 2}, "on_each_pair's_order": {"agree": 0, "disagree": 0, "too_close_to_tell": 1}, "mean_difference": 0.58, "mean_absolute_difference_as_percent_of_the_mean_size": 145.0, "mean_absolute_difference_in_changes_between_members_as_percent_of_their_mean_size": null}}}, {"quantity": "the reaction energy, in eV", "methods_and_checks": ["Plane-wave PAW DFT on slabs in the DFT code, with no zero-point terms. A learned potential proposed the structures, r²SCAN+rVV10 converged them, and any other method is a single point on those. This sort of step missed our check against measurements. Against 3 measured activation energies of hydrides' and HCl's sticking on Si(001) and Ge(001), with zero-point terms added and the lowest of our mechanisms for each, r²SCAN+rVV10 was off by 0.33 eV on average (98% of their mean size), and too low in each. On the same structures the error was 0.26 eV (77%) in HSE06-D3(BJ), 0.21 eV (62%) in rev-vdW-DF2, 0.19 eV (57%) in RPBE. An apparent activation energy of sticking is only a rough measure of the saddle's energy from the gas. RPBE has no dispersion term, so can put a state that dispersion binds, as it does a large adsorbed molecule, far too high. The methods' agreement is therefore also counted without it."], "members": [{"member": "H", "note": "Its reaction energy is for the product in which SiCl₃ goes to the Ge atom and H to the Si atom, and its other values are for a path on which SiCl₃ goes to the Si atom and H to the Ge atom.", "r²SCAN+rVV10": -2.31, "HSE06-D3(BJ)": -2.5, "rev-vdW-DF2": -2.06, "RPBE": -1.26, "ωB97M-V": -2.49}, {"member": "none", "r²SCAN+rVV10": -2.17, "HSE06-D3(BJ)": -2.33, "rev-vdW-DF2": -1.91, "RPBE": -1.15}], "agreement": {"margin": 0.03, "all methods but RPBE": {"on_each_member's_sign": {"agree": 2, "disagree": 0}, "on_each_pair's_order": {"agree": 1, "disagree": 0}}, "all methods": {"on_each_member's_sign": {"agree": 2, "disagree": 0}, "on_each_pair's_order": {"agree": 1, "disagree": 0}}, "HSE06-D3(BJ) against r²SCAN+rVV10": {"on_each_member's_sign": {"agree": 2, "disagree": 0}, "on_each_pair's_order": {"agree": 1, "disagree": 0}, "mean_difference": -0.175, "mean_absolute_difference_as_percent_of_the_mean_size": 7.8, "mean_absolute_difference_in_changes_between_members_as_percent_of_their_mean_size": 21.4}, "rev-vdW-DF2 against r²SCAN+rVV10": {"on_each_member's_sign": {"agree": 2, "disagree": 0}, "on_each_pair's_order": {"agree": 1, "disagree": 0}, "mean_difference": 0.255, "mean_absolute_difference_as_percent_of_the_mean_size": 11.4, "mean_absolute_difference_in_changes_between_members_as_percent_of_their_mean_size": 7.1}, "RPBE against r²SCAN+rVV10": {"on_each_member's_sign": {"agree": 2, "disagree": 0}, "on_each_pair's_order": {"agree": 1, "disagree": 0}, "mean_difference": 1.04, "mean_absolute_difference_as_percent_of_the_mean_size": 46.2, "mean_absolute_difference_in_changes_between_members_as_percent_of_their_mean_size": 21.4}}}]}